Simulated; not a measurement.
{"material": "amorphous Ge₂₉Sb₁₉Se₂₉Te₂₃", "nominal_atomic_percent": {"Ge": 29.0, "Sb": 19.0, "Se": 29.0, "Te": 23.0}, "how_its_cells_were_made": "A learned potential (a NEP) cooled 6 melts of about 100 atoms (starting temperature 1200 K) at 0.7 to 2.1 K/ps, under 0.3 GPa, and another, PET-MAD, annealed them. VASP, in r²SCAN+rVV10 without spin, then relaxed each glass's atoms and volume at 0 K. The melts were cooled under a load, which was chosen to bring six trial glasses near their measured densities. So fast a quench leaves more disorder than a real glass has, and the composition may really crystallise or unmix.", "cell": "Number 6 of 6. One cell's values scatter about the glass's.", "atoms_in_the_cell": {"Ge": 30, "Sb": 20, "Se": 30, "Te": 24}, "structure": {"method": "A learned potential's quench, last relaxed in r²SCAN+rVV10 by our DFT code.", "cubic_cell_side_angstrom": 14.716, "positions_angstrom": {"Ge": [[11.82, 4.35, 0.86], [0.33, 10.21, 10.24], [14.48, 14.56, 9.7], [5.77, 14.44, 13.21], [4.01, 8.47, 4.29], [12.17, 0.84, 6.79], [1.15, 8.68, 5.79], [5.87, 13.63, 10.72], [13.9, 11.35, 0.15], [2.19, 9.1, 13.26], [7.44, 7.78, 3.25], [7.31, 1.47, 3.25], [10.03, 10.06, 4.02], [13.22, 3.76, 8.84], [10.94, 1.14, 9.6], [9.07, 7.36, 12.33], [8.98, 1.43, 1.37], [0.89, 6.69, 7.19], [9.65, 4.16, 11.45], [0.66, 4.38, 1.07], [6.92, 11.16, 12.52], [12.54, 2.42, 13.85], [14.17, 10.54, 5.83], [7.2, 10.25, 3.06], [5.27, 2.89, 0.86], [8.57, 10.77, 9.39], [10.43, 10.33, 6.54], [13.21, 12.68, 8.38], [2.55, 1.8, 2.86], [8.9, 9.76, 13.07]], "Sb": [[8.62, 5.41, 9.27], [6.54, 4.51, 7.46], [4.96, 2.41, 8.58], [11.52, 7.63, 11.17], [7.49, 13.22, 5.54], [14.47, 3.34, 5.03], [5.97, 11.0, 10.0], [3.22, 5.8, 10.86], [6.92, 0.33, 8.74], [13.4, 12.12, 2.72], [4.64, 7.03, 0.87], [2.37, 12.86, 12.24], [1.2, 14.3, 5.32], [4.52, 6.44, 8.3], [12.08, 12.77, 13.51], [13.8, 7.62, 0.94], [10.11, 3.89, 4.9], [8.05, 12.51, 1.65], [10.87, 7.24, 8.38], [2.63, 2.15, 11.87]], "Se": [[0.21, 2.41, 14.59], [10.2, 10.54, 11.15], [0.4, 0.74, 3.06], [2.38, 4.18, 2.71], [3.64, 1.09, 0.84], [5.64, 6.74, 4.47], [1.4, 3.98, 10.54], [14.53, 13.05, 11.72], [1.83, 7.7, 3.69], [13.49, 9.31, 13.69], [11.52, 6.65, 0.14], [4.57, 8.42, 13.4], [14.47, 1.85, 7.24], [13.25, 1.69, 10.73], [8.69, 5.21, 13.37], [7.24, 7.05, 0.97], [13.53, 4.9, 2.54], [2.75, 10.48, 11.11], [7.22, 2.04, 14.47], [0.98, 6.24, 14.35], [7.94, 13.41, 12.31], [12.98, 13.33, 5.98], [4.49, 4.66, 14.23], [10.82, 3.26, 8.19], [5.76, 3.32, 3.14], [9.42, 1.84, 11.5], [12.41, 9.58, 7.73], [6.98, 10.67, 5.41], [3.44, 1.1, 4.93], [8.82, 8.87, 7.8]], "Te": [[12.26, 0.08, 0.65], [9.44, 4.06, 2.12], [3.48, 9.64, 6.51], [12.09, 1.92, 4.24], [10.27, 10.73, 0.33], [0.78, 7.37, 9.77], [7.06, 7.35, 10.64], [1.8, 11.58, 0.1], [8.34, 1.77, 5.65], [1.31, 11.77, 3.83], [10.0, 12.97, 3.62], [9.62, 7.25, 4.5], [5.91, 13.91, 3.22], [5.11, 13.46, 7.27], [2.48, 0.24, 9.71], [12.63, 9.49, 3.52], [4.61, 10.08, 2.36], [5.18, 3.29, 11.24], [9.7, 12.56, 7.85], [2.75, 4.94, 6.73], [1.0, 11.68, 8.08], [5.25, 11.98, 14.32], [12.18, 4.88, 11.46], [13.3, 5.64, 6.35]]}}, "density": {"method": "The volume that VASP's r²SCAN+rVV10 gave after the learned potential's quench.", "known_error": "It was about 4% under the measured density in 32 chalcogenide glasses and films.", "g_per_cm3": 5.23}, "thermal_conductivity": {"method": "Calculated by the harmonic theory of Allen and Feldman, in r²SCAN+rVV10 without spin, by our plane-wave PAW DFT code. That relaxed the cell's atoms again at its volume, to 0.003 eV/Å, and found its force constants by perturbation theory, at 300 eV and Γ. They were interpolated to 4×4×4 wavevectors. The long-ranged forces of the Born charges are left out in this cell, where the filled and empty levels at that k-point, which may be a defect's, lie within 0.5 eV, and the levels there are smeared by 0.05 eV. A mode's diffusivity sums its couplings to the others by the heat flux, and we gave that sum's delta function a Gaussian's standard deviation of 0.33 meV, which is four spacings of the lower half of the modes. The modes have Bose–Einstein statistics, and the structure is frozen at every temperature. Anharmonicity, the long free paths of sound waves, any electrons' heat and a film's interfaces are left out.", "known_error": "It usually reads low, and it failed its check on changes. For about 35 chalcogenide glasses and films at room temperature, it gave a median of about 0.75 of the measured value, and 0.6 to 1.15 for eight in ten. Most bulk selenides read about 0.7, as did Ge₂Sb₂Te₅, the best-measured film, while one laboratory's films and two Te-rich glasses mostly read high. It followed the changes among bulk Ge–Ga–Se glasses, but among like tellurides it did worse than assuming none. Other temperatures are unchecked, and many such glasses soften or crystallise below 600 K.", "at_300_k_w_per_m_k": 0.141, "along_x_y_and_z_at_300_k_w_per_m_k": [0.13, 0.158, 0.135], "by_temperature_w_per_m_k": {"100 K": 0.131, "150 K": 0.137, "200 K": 0.139, "250 K": 0.14, "300 K": 0.141, "400 K": 0.142, "500 K": 0.142, "600 K": 0.142}}, "notes_on_the_results": {"remarks": ["1 of the 6 melts showed Bragg peaks at first, and ended amorphous only when cooled again, faster."]}, "run_times": ["r²SCAN+rVV10 relaxation, perturbation theory and Allen–Feldman sums in our DFT code (104 atoms): 3,092 s on 16 vCPUs (AMD EPYC)."]}